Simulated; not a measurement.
{"formula": "Mg14NiCu", "space_group": "Amm2", "property": "orbital make-up of the electronic states", "method": {"name": "r²SCAN, with Löwdin's projections of the states", "program": "our DFT code", "known_error": "In our tests on 61 crystals, our DFT code and VASP agreed within 0.05 eV on a centre and 1 point on a share nine times in ten, but another choice of orbitals often changes a share by 10 to 60% of itself, and typically moves a centre by 0.1 eV, or by 0.3 for an early metal's d and 0.7 for a metal's p."}, "notes": ["Our DFT code projects the states on free atoms' orbitals, made orthogonal by Löwdin's method, and our own script averages over energy, so counts and shares are approximate.", "A shell's centre is the mean energy of the middle 80% of its filled states, over all its element's atoms, and its marks are the means around their 10% and 90% points. Its count includes its share of the bonds, so a formally empty shell has one too.", "Energies are from the Fermi level, and states are counted down to −12 eV. A shell may have gaps between its marks, so its centre is a mean and needn't be a level. Weight in a distant band can pull a mark far out, and the centre too.", "Densities of states are of both spins, and are converged to about 5%, except beside narrow peaks and in dips. Those at the Fermi level are averaged over about 0.1 eV, so beside a steep edge they take in its tail."], "caution": "Some of these results are doubtful; see the notes after them.", "values": {"filled_shells": {"Ni 3d": {"electrons_per_atom": 9.1, "centre_eV": -1.36, "lower_mark_eV": -2.0, "upper_mark_eV": -0.7}, "Cu 3d": {"electrons_per_atom": 9.9, "centre_eV": -3.07, "lower_mark_eV": -3.5, "upper_mark_eV": -2.5}}, "states_at_the_fermi_level_per_eV_per_atom": 0.33, "mean_states_per_eV_per_atom_in_ranges_from_the_fermi_level": {"−1.5 to 0 eV": 0.61, "−0.3 to 0 eV": 0.35, "0 to 0.3 eV": 0.32, "0 to 1.5 eV": 0.38}, "shares_at_the_fermi_level_percent": {"Ni 3d": 9, "Cu 3d": 1, "the rest": 90}, "states_at_the_fermi_level_per_eV_per_atom_of_its_element": {"Ni 3d": 0.46, "Cu 3d": 0.048}}, "structure": {"cell": {"a": 9.746, "b": 6.367, "c": 10.564}, "sites": [["Mg", "2a", 0, 0, 0], ["Mg", "2a", 0, 0, 0.5], ["Mg", "4c", 0.2498, 0, 0.1752], ["Mg", "4c", 0.2525, 0, 0.6742], ["Mg", "4d", 0, 0.2492, 0.7556], ["Mg", "4e", 0.5, 0.248, 0.7221], ["Mg", "8f", 0.2898, 0.2462, 0.4329], ["Ni", "2b", 0.5, 0, 0.5153], ["Cu", "2b", 0.5, 0, 0.0102]], "relaxed_in": "r²SCAN", "starting_structure": "a calculated one from the Alexandria database"}, "ground_state": {"method": "r²SCAN", "program": "our DFT code", "energy_above_hull_meV_per_atom": 76, "magnetic_order": "none"}, "notes_on_the_results": {"notes": ["Within 1.5 eV of the Fermi level the density of states, per eV and atom and averaged over about 0.1 eV, is highest (1.41) at −1.45 eV. It stays above half of that from −1.68 to −1.27 eV, which reaches beyond those 1.5 eV. Within 1.5 eV of the Fermi level it is lowest (0.31) at +0.10 eV.", "The rest of the states lies in shells that aren't named, such as most elements' outer s, or in no orbital, as between the atoms. At the Fermi level it is so large that the named shells are a poor description. Most metals' empty p shells aren't projected on, so their neighbours' counts and shares take in part of that weight.", "The remaining notes are on the crystal's structure and ground state.", "Learned potentials relaxed some other structures of this formula and put them higher, and DFT didn't calculate them, so one may still be lower."]}, "run_times": {"this_property": ["Our DFT code, r²SCAN single point with density of states (16 atoms, 196 k-points, 1,008-point k-mesh for the density of states): 3.2 min on 16 vCPUs (Intel Xeon)."]}}